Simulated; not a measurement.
{"material": "amorphous Al₀.₇La₀.₃O₁.₅ on GaN", "family": "amorphous insulators on GaN and silicon carbide", "design": {"channel": "GaN", "host": "Al", "guest": "La", "share": 0.3, "nitrogen": 0}, "what": "one cell of amorphous Al₀.₇La₀.₃O₁.₅", "formula": "Al31La13O66", "method": "Quenched from the melt with the learned potential PET-MAD, which also gave the vibrations, and relaxed with its cell in r²SCAN (our DFT code). The gap with vibrations is from one snapshot, so its difference from the gap at rest is noisy. A gap is at Γ. It passes over one filled level for every 20 anions, and up to as many empty ones that are spread over fewer than ten atoms. Our DFT code is version 0.2.0, and VASP is version 6.6.1, in our patched build r10. PET-MAD gives forces in two ways, as the gradient of its energy and by a quicker direct prediction, which needn't agree with it. This cell was quenched with the gradient, and the glasses in the method's own check against measurements with the direct forces. The optical permittivity is from r²SCAN in VASP.", "check_against_measurements": {"summary": "Barriers for holes were compared with 18 photoemission values from three groups, mostly of simple oxides on GaN. A change of insulator within one group's values was 0.63 eV off, against 1.03 eV for predicting no change, but among the metal oxides alone it was hardly better than predicting no change. Barriers for electrons failed the same check (1.6 eV off, no better than no change), and oxynitrides, the interface's own dipole and the other properties are unchecked.", "properties": {"barrier for holes": {"bar": "missed, with an error in a change of 0.63 eV, where 0.5 was allowed and predicting no change gives 1.03", "least_change_taken_as_resolved": "0.65 eV"}}, "failed": {"barrier for electrons": "an error in a change of 1.63 eV, against a bar of 0.50 and 1.60 for predicting no change"}}, "known_limit": "Against 12 measured cases on GaN and SiC, ten of this method's conduction edges were within about 0.8 eV, as often high as low. MgO's was about 3 eV too low, and that of an oxide of Al and Ti 1.5 eV too high. So a change in the barrier for electrons between insulators was no better than predicting none.", "caveats": ["By our own rule, a cell is partly crystallised if its cations' strongest Bragg peak is over half a perfect crystal's. Glassy ones have 0.15 to 0.4 of it, and some lie between.", "The hybrid's gaps of these glasses can miss those of real films by about 2 eV either way. Silica's is 9.9 eV against a measured 8.9 (Afanas'ev and Stesmans, 2000), and MgO's barriers on GaN are 2.3 eV for holes and 0.1 for electrons, against a measured 1.2 and 2.8 (Supardan and colleagues, 2019)."], "quench_ps": 13.8, "partly_crystallised": false, "density_g_cm3": 4.047, "optical_permittivity_zz": 3.044, "gap_ev": {"r2scan": 4.223, "hse06": 5.274, "dielectric_dependent_pbe0": 6.741, "dielectric_dependent_pbe0_with_vibrations": 6.493}, "cations": {"Al": {"anions_around": 4.258, "median_bond_angstrom": 1.782}, "La": {"anions_around": 7.077, "median_bond_angstrom": 2.521}}, "largest_force_left_ev_angstrom": 0.04, "structure_from_learned_potential": {"lattice_angstrom": [[11.478, 0.0, 0.0], [0.0, 11.478, 0.0], [0.0, 0.0, 11.478]], "sites_fractional": [["Al", 0.0004, 0.0457, 0.0583], ["O", 0.8129, 0.7354, 0.4465], ["O", 0.4892, 0.3529, 0.3917], ["La", 0.1587, 0.6087, 0.2573], ["O", 0.632, 0.5093, 0.288], ["La", 0.7891, 0.5098, 0.8299], ["O", 0.1384, 0.4496, 0.5637], ["O", 0.0822, 0.6939, 0.0694], ["La", 0.8279, 0.8414, 0.2371], ["O", 0.5492, 0.6371, 0.9409], ["O", 0.4596, 0.8205, 0.0733], ["O", 0.4683, 0.2254, 0.1527], ["O", 0.5502, 0.4158, 0.8002], ["Al", 0.7827, 0.1859, 0.8429], ["O", 0.9861, 0.949, 0.7065], ["Al", 0.957, 0.7042, 0.4378], ["La", 0.3721, 0.4806, 0.5373], ["La", 0.3418, 0.7172, 0.8289], ["La", 0.4845, 0.2286, 0.9291], ["O", 0.7241, 0.2607, 0.217], ["Al", 0.7255, 0.3223, 0.0651], ["O", 0.4342, 0.6477, 0.6672], ["O", 0.7073, 0.6634, 0.7262], ["La", 0.681, 0.3919, 0.4437], ["O", 0.4187, 0.0434, 0.505], ["Al", 0.0917, 0.9221, 0.3099], ["O", 0.7899, 0.4594, 0.109], ["Al", 0.5897, 0.7591, 0.0327], ["O", 0.0488, 0.4425, 0.1478], ["Al", 0.4516, 0.2102, 0.4605], ["O", 0.921, 0.5761, 0.9629], ["O", 0.2172, 0.8474, 0.693], ["La", 0.5502, 0.0347, 0.6667], ["Al", 0.6058, 0.1583, 0.1935], ["Al", 0.5854, 0.6455, 0.6323], ["O", 0.7538, 0.373, 0.6719], ["Al", 0.7313, 0.5761, 0.1973], ["Al", 0.0494, 0.6488, 0.9255], ["O", 0.7034, 0.9217, 0.3864], ["O", 0.7997, 0.3118, 0.9286], ["O", 0.5711, 0.2422, 0.5688], ["O", 0.249, 0.3797, 0.7584], ["Al", 0.1284, 0.4793, 0.7257], ["O", 0.3367, 0.1153, 0.9936], ["O", 0.4317, 0.898, 0.7506], ["Al", 0.0349, 0.4081, 0.4602], ["Al", 0.8992, 0.3262, 0.6581], ["O", 0.2002, 0.6113, 0.6835], ["O", 0.4512, 0.8937, 0.3316], ["O", 0.5817, 0.5058, 0.564], ["Al", 0.5167, 0.4906, 0.9302], ["Al", 0.3841, 0.8675, 0.1914], ["O", 0.5741, 0.7622, 0.531], ["Al", 0.0682, 0.819, 0.694], ["O", 0.3247, 0.1826, 0.3577], ["O", 0.5883, 0.3986, 0.0332], ["Al", 0.1646, 0.8221, 0.0809], ["O", 0.7222, 0.9178, 0.6338], ["O", 0.2575, 0.78, 0.1975], ["O", 0.9659, 0.0067, 0.3369], ["O", 0.0467, 0.0539, 0.914], ["Al", 0.7088, 0.8299, 0.5083], ["Al", 0.6116, 0.3199, 0.6958], ["O", 0.6566, 0.1617, 0.0342], ["O", 0.1518, 0.3094, 0.9594], ["O", 0.637, 0.001, 0.1773], ["La", 0.9119, 0.1823, 0.3061], ["O", 0.0217, 0.5613, 0.4223], ["Al", 0.1392, 0.6151, 0.5439], ["Al", 0.332, 0.1495, 0.1405], ["O", 0.2132, 0.9426, 0.3995], ["O", 0.3299, 0.0138, 0.206], ["O", 0.8595, 0.9972, 0.1012], ["O", 0.3365, 0.2828, 0.5564], ["O", 0.2282, 0.8379, 0.9471], ["Al", 0.3363, 0.0266, 0.3667], ["O", 0.9089, 0.3321, 0.5034], ["Al", 0.017, 0.0886, 0.7647], ["Al", 0.721, 0.0107, 0.0272], ["O", 0.1522, 0.5427, 0.882], ["Al", 0.2379, 0.4175, 0.9107], ["O", 0.3881, 0.1624, 0.7593], ["Al", 0.273, 0.2393, 0.6886], ["O", 0.0839, 0.3031, 0.3615], ["O", 0.1499, 0.1489, 0.712], ["O", 0.0292, 0.7798, 0.3242], ["O", 0.6748, 0.7082, 0.1504], ["Al", 0.2308, 0.298, 0.323], ["O", 0.0355, 0.7319, 0.567], ["O", 0.7878, 0.0414, 0.8847], ["Al", 0.0989, 0.3038, 0.0962], ["O", 0.879, 0.623, 0.221], ["O", 0.2281, 0.2606, 0.1729], ["O", 0.9019, 0.1923, 0.7362], ["O", 0.6835, 0.8662, 0.9725], ["La", 0.2609, 0.0093, 0.8394], ["O", 0.976, 0.4397, 0.7284], ["O", 0.5593, 0.1275, 0.3454], ["Al", 0.5814, 0.9768, 0.3215], ["O", 0.0043, 0.7412, 0.8133], ["O", 0.2816, 0.4445, 0.3193], ["Al", 0.9289, 0.5274, 0.1076], ["O", 0.6394, 0.1935, 0.7832], ["O", 0.2554, 0.6515, 0.4511], ["O", 0.3722, 0.4553, 0.9731], ["La", 0.4642, 0.4239, 0.2105], ["O", 0.0884, 0.9418, 0.1448], ["La", 0.81, 0.8525, 0.7978], ["La", 0.3592, 0.8218, 0.5417], ["O", 0.0033, 0.1868, 0.1272]]}, "structure_after_r2scan": {"lattice_angstrom": [[11.54, 0.059, 0.03], [0.059, 11.25, -0.294], [0.03, -0.294, 11.695]], "sites_fractional": [["Al", 0.0039, 0.0453, 0.055], ["O", 0.8133, 0.7355, 0.446], ["O", 0.4838, 0.3549, 0.3992], ["La", 0.1509, 0.6067, 0.2552], ["O", 0.6378, 0.5152, 0.3016], ["La", 0.7741, 0.5192, 0.8282], ["O", 0.1335, 0.4467, 0.5621], ["O", 0.0749, 0.6998, 0.0669], ["La", 0.8341, 0.845, 0.2388], ["O", 0.6018, 0.6229, 0.9412], ["O", 0.4692, 0.7951, 0.0711], ["O", 0.4655, 0.2261, 0.1581], ["O", 0.5539, 0.4101, 0.806], ["Al", 0.7832, 0.1859, 0.8424], ["O", 0.9835, 0.9478, 0.7089], ["Al", 0.9576, 0.7076, 0.4397], ["La", 0.3701, 0.4789, 0.5458], ["La", 0.328, 0.7089, 0.8266], ["La", 0.4881, 0.2226, 0.9321], ["O", 0.715, 0.2666, 0.2232], ["Al", 0.7168, 0.3227, 0.0686], ["O", 0.4305, 0.6557, 0.6653], ["O", 0.7035, 0.674, 0.7194], ["La", 0.6776, 0.3877, 0.4504], ["O", 0.416, 0.0408, 0.4979], ["Al", 0.0902, 0.9275, 0.3104], ["O", 0.7886, 0.4555, 0.1189], ["Al", 0.6093, 0.7525, 0.0363], ["O", 0.0522, 0.4438, 0.1349], ["Al", 0.4469, 0.2078, 0.4603], ["O", 0.9108, 0.575, 0.9652], ["O", 0.2123, 0.8454, 0.6986], ["La", 0.5453, 0.03, 0.657], ["Al", 0.602, 0.1588, 0.198], ["Al", 0.5811, 0.6578, 0.6296], ["O", 0.75, 0.3673, 0.6725], ["Al", 0.7369, 0.5778, 0.2114], ["Al", 0.036, 0.65, 0.9274], ["O", 0.7016, 0.9222, 0.3861], ["O", 0.785, 0.3164, 0.9299], ["O", 0.5667, 0.2403, 0.5699], ["O", 0.2449, 0.3843, 0.7538], ["Al", 0.1214, 0.4798, 0.723], ["O", 0.3543, 0.1002, 0.9949], ["O", 0.4266, 0.9044, 0.7437], ["Al", 0.0302, 0.4062, 0.46], ["Al", 0.8963, 0.3237, 0.6569], ["O", 0.1934, 0.6125, 0.6836], ["O", 0.4544, 0.8862, 0.3224], ["O", 0.5787, 0.5124, 0.565], ["Al", 0.5227, 0.4939, 0.9343], ["Al", 0.39, 0.8538, 0.1841], ["O", 0.5704, 0.7749, 0.5337], ["Al", 0.0647, 0.8146, 0.7002], ["O", 0.3218, 0.1803, 0.3569], ["O", 0.5749, 0.3988, 0.0414], ["Al", 0.1676, 0.8213, 0.0811], ["O", 0.7253, 0.925, 0.631], ["O", 0.2612, 0.7691, 0.1889], ["O", 0.9642, 0.0138, 0.3361], ["O", 0.0518, 0.0548, 0.9133], ["Al", 0.7081, 0.834, 0.5051], ["Al", 0.6118, 0.3099, 0.6997], ["O", 0.6563, 0.1612, 0.0415], ["O", 0.192, 0.3124, 0.9669], ["O", 0.6425, 1.0, 0.1791], ["La", 0.9102, 0.1886, 0.2904], ["O", 0.0213, 0.56, 0.4219], ["Al", 0.136, 0.6118, 0.5436], ["Al", 0.3372, 0.14, 0.139], ["O", 0.2139, 0.9425, 0.3936], ["O", 0.335, 0.0037, 0.2006], ["O", 0.8652, 0.0026, 0.1055], ["O", 0.3349, 0.278, 0.5603], ["O", 0.2318, 0.8414, 0.9512], ["Al", 0.3382, 0.0211, 0.3593], ["O", 0.9059, 0.3308, 0.5038], ["Al", 0.0188, 0.0895, 0.7674], ["Al", 0.7288, 0.0121, 0.0317], ["O", 0.142, 0.5453, 0.8779], ["Al", 0.2434, 0.4314, 0.903], ["O", 0.3869, 0.1679, 0.763], ["Al", 0.2727, 0.2378, 0.6891], ["O", 0.0802, 0.304, 0.3546], ["O", 0.1504, 0.1477, 0.7141], ["O", 0.0302, 0.7836, 0.3306], ["O", 0.6846, 0.7111, 0.1602], ["Al", 0.2272, 0.2931, 0.3161], ["O", 0.0324, 0.7315, 0.5699], ["O", 0.7955, 0.0451, 0.8936], ["Al", 0.1102, 0.3016, 0.0878], ["O", 0.8867, 0.6227, 0.2231], ["O", 0.2215, 0.2398, 0.1722], ["O", 0.9026, 0.1934, 0.7394], ["O", 0.6944, 0.864, 0.9771], ["La", 0.2628, 0.0115, 0.8391], ["O", 0.9722, 0.44, 0.7267], ["O", 0.5535, 0.127, 0.3449], ["Al", 0.5819, 0.973, 0.3179], ["O", 0.9971, 0.7411, 0.816], ["O", 0.2772, 0.4412, 0.308], ["Al", 0.9253, 0.5231, 0.1035], ["O", 0.6415, 0.1826, 0.7806], ["O", 0.2537, 0.6491, 0.4569], ["O", 0.372, 0.5005, 0.9486], ["La", 0.4679, 0.432, 0.2253], ["O", 0.0903, 0.9452, 0.1475], ["La", 0.807, 0.8567, 0.7919], ["La", 0.3491, 0.8254, 0.5426], ["O", 0.0026, 0.1949, 0.1131]]}, "run_times": ["r²SCAN and HSE06 on the channel's crystal in our DFT code (4 atoms): 11 s on 16 vCPUs (Intel Xeon).", "melt and quench of the insulator on the channel with PET-MAD, 10 runs (292 atoms): 901 to 1,461 s each on 16 vCPUs (AMD EPYC, Intel Xeon).", "r²SCAN relaxation of the stack in our DFT code, 10 runs (382 atoms): 425 to 1,135 s each on 16 vCPUs (AMD EPYC, Intel Xeon).", "melt, quench and vibrations of the glass with PET-MAD, on its energy's gradient, 6 runs (110 atoms): 4,251 to 4,314 s each on 4 vCPUs (AMD EPYC).", "r²SCAN relaxation of the glass in our DFT code, 6 runs (110 atoms): 75 to 379 s each on 16 vCPUs (AMD EPYC, Intel Xeon).", "levels of the glass in our DFT code, once with HSE06 and twice with dielectric-dependent PBE0, 6 runs (110 atoms): 180 to 323 s each on 16 vCPUs (AMD EPYC)."]}